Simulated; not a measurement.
{"formula": "GdYbS3", "space_group": "Cmcm", "property": "effective masses", "method": {"name": "r²SCAN without spin–orbit coupling or phonons, as the bare bands' conductivity masses, averaged over each edge's carriers at 300 K", "program": "The DFT code and BoltzTraP2 26.3.1", "known_error": "Our tests don't cover masses that fail their checks, or that are from a gap under 0.1 eV."}, "notes": ["Carrier masses, by BoltzTraP2 on the DFT code's bands in r²SCAN without spin–orbit coupling, whose gap is 0.08 eV. They are averaged over the carriers in all of a band edge's valleys at 300 K, with one relaxation time. The figures in these notes are only a guide, and aren't given as values.", "The remaining notes are on the crystal's structure and ground state.", "r²SCAN binds trivalent Yb too weakly, by about 0.6 eV for each Yb atom beyond its usual error, and divalent YbCl₂ by 0.4, in our tests against measurement. It also puts Yb's filled 4f levels too high, which narrows the gap of a compound of divalent Yb or closes it.", "Beside the open 4f shell of trivalent Ce, Eu or Yb, the gap in r²SCAN usually opens at the 4f levels, and was 4 to 8 times too narrow in our tests on five oxides.", "r²SCAN can choose the wrong magnetic order, or give one to a crystal that really has none."], "caution": "Some of these results are doubtful; see the notes after them.", "values": {"electron_mass_mₑ": null, "hole_mass_mₑ": null}, "structure": {"cell": {"a": 3.824, "b": 12.53, "c": 9.428}, "sites": [["Gd", "4c", 0, 0.2514, 0.25], ["Yb", "4a", 0, 0, 0], ["S", "4c", 0, 0.9072, 0.25], ["S", "8f", 0, 0.3554, 0.5695]], "relaxed_in": "r²SCAN", "starting_structure": "a guess, made by putting other elements into another crystal's structure, and relaxing or resizing it with learned potentials"}, "ground_state": {"method": "r²SCAN", "program": "dft", "energy_above_hull_meV_per_atom": 54, "magnetic_order": "antiferromagnetic", "kind_of_order_is_decided_in_this_method": false}, "notes_on_the_results": {"notes": ["Electrons: 4.48 mₑ along b, 6.80 along c and 9.60 along a, with a harmonic mean of 6.32. Their density-of-states mass, with all bands and valleys, is 10.3 mₑ. At the edge's own wavevector, the next band of its spin lies 0.05 eV higher. Among the states within 0.1 eV of the edge, that vertical distance falls to zero.", "Holes: 1.18 mₑ along c, 1.21 along a and 2.54 along b, with a harmonic mean of 1.45. Their density-of-states mass, with all bands and valleys, is 1.63 mₑ. At the edge's own wavevector, the next band of its spin lies 0.03 eV lower. Among the states within 0.1 eV of the edge, that vertical distance falls to zero.", "The magnetic cell is twice as large as the crystal's primitive cell. That folds the bands, so the next band can be the same one, brought from another wavevector.", "With a gap under 0.1 eV the masses are unsure, since a slight error in the levels could close it, or change a light mass greatly.", "The remaining notes are on the crystal's structure and ground state.", "Learned potentials relaxed some other structures of this formula and put them higher, and DFT didn't calculate them, so one may still be lower.", "The magnetic order is undecided, since the lowest states are too close to rank with confidence."]}, "run_times": {"this_property": ["r²SCAN single point with band energies, 10 runs (20 atoms, 240 k-points, spin-polarised): from 1.8 min (bands at 138 k-points) to 6.8 min (bands at 160 k-points) on 16 vCPUs, summing to 42 min.", "BoltzTraP2, band interpolation and Boltzmann transport (20 atoms, 16 bands, 708 irreducible k-points): 24 s on 4 vCPUs (AMD EPYC).", "Together these used 11 vCPU-hours."]}}